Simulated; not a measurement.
{"formula": "CuCo2F9", "space_group": "C2", "property": "Bader charges", "method": {"name": "r²SCAN+U (U = 3 eV on Cu and 2.3 eV on Co), with Bader's analysis of the density", "program": "our DFT code", "known_error": "In our tests on over 100 crystals, our DFT code's and VASP's mean charges of an element differed by 0.01 e in the median, and by about 0.3 e at most, in perchlorates, where our DFT code's match a calculation with all the electrons."}, "notes": ["A Bader charge is not an oxidation state: in a salt it's usually smaller, and in an alloy it also counts how the atoms share the space.", "Our own script averages the atoms' charges, and gives any maximum of the density on a bond between two like atoms of a non-metal or metalloid to those atoms.", "The remaining notes are on the crystal's structure and ground state.", "In our tests on five chlorides and bromides, the gap in r²SCAN with a U was up to 1.5 eV too narrow. We have tested no fluoride, whose gap may be several eV too narrow.", "r²SCAN+U can choose the wrong magnetic order, or give one to a crystal that really has none.", "Where Cu is beyond divalent, the gap and the moments can be false: r²SCAN with a U gave both to LaCuO₃, whose films are paramagnetic metals (Wang et al., arXiv:2504.07369, 2025).", "With a U, an order of the d orbitals can distort a crystal far more than it really does."], "structure": {"cell": {"a": 9.274, "b": 5.334, "c": 6.534, "beta": 90.36}, "sites": [["Cu", "2a", 0, 0, 0], ["Co", "4c", 0.1668, 0.5037, 0.3307], ["F", "2b", 0, 0.5158, 0.5], ["F", "4c", 0.0852, 0.2422, 0.1675], ["F", "4c", 0.0869, 0.7427, 0.1613], ["F", "4c", 0.1622, 0.9957, 0.8317], ["F", "4c", 0.2493, 0.2787, 0.508]], "relaxed_in": "r²SCAN+U (U = 3 eV on Cu and 2.3 eV on Co)", "starting_structure": "a calculated one, made by putting other elements into a structure from the Materials Project or the Crystallography Open Database and relaxing it with the learned potential PET-OMat"}, "values": {"mean_charges_e": {"Cu": 1.82, "Co": 2.06, "F": -0.66}, "mean_basin_volumes_Å3": {"Cu": 7.0, "Co": 7.0, "F": 14.4}}, "ground_state": {"method": "r²SCAN+U", "program": "our DFT code", "energy_above_hull_meV_per_atom": 23, "magnetic_order": "antiferromagnetic"}, "notes_on_the_results": {"notes": ["The basins leave out 7% of the cell, where the density is under 0.001 electrons per bohr³.", "The remaining notes are on the crystal's structure and ground state.", "The crystal's relaxation began in space group P-3m1 with 12 atoms in the primitive cell, and didn't keep that symmetry."]}, "run_times": {"this_property": ["Our DFT code, r²SCAN+U single point with Bader charges (24 atoms, 120 k-points, spin-polarised): 76 s on 16 vCPUs (AMD EPYC)."]}}